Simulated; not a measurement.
{"formula": "Zr2Rh3Pt3", "space_group": "Pmmm", "property": "orbital make-up of the electronic states", "method": {"name": "r²SCAN, with Löwdin's projections of the states", "program": "our DFT code", "known_error": "In our tests on 61 crystals, our DFT code and VASP agreed within 0.05 eV on a centre and 1 point on a share nine times in ten, but another choice of orbitals often changes a share by 10 to 60% of itself, and typically moves a centre by 0.1 eV, or by 0.3 for an early metal's d and 0.7 for a metal's p."}, "notes": ["Our DFT code projects the states on free atoms' orbitals, made orthogonal by Löwdin's method, and our own script averages over energy, so counts and shares are approximate.", "A shell's centre is the mean energy of the middle 80% of its filled states, over all its element's atoms, and its marks are the means around their 10% and 90% points. Its count includes its share of the bonds, so a formally empty shell has one too.", "Energies are from the Fermi level, and states are counted down to −12 eV, or −17 for Zr 4d. A shell may have gaps between its marks, so its centre is a mean and needn't be a level. Weight in a distant band can pull a mark far out, and the centre too.", "Densities of states are of both spins, and are converged to about 5%, except beside narrow peaks and in dips. Those at the Fermi level are averaged over about 0.1 eV, so beside a steep edge they take in its tail.", "The rest of the states lies in shells that aren't named, such as most elements' outer s, or in no orbital, as between the atoms. Most metals' empty p shells aren't projected on, so their neighbours' counts and shares take in part of that weight.", "These states are calculated without spin–orbit coupling, which would split Pt 5d."], "structure": {"cell": {"a": 3.971, "b": 4.02, "c": 7.844}, "sites": [["Zr", "2q", 0, 0, 0.245], ["Rh", "1b", 0.5, 0, 0], ["Rh", "1d", 0.5, 0, 0.5], ["Rh", "1e", 0, 0.5, 0], ["Pt", "1g", 0, 0.5, 0.5], ["Pt", "2t", 0.5, 0.5, 0.2484]], "relaxed_in": "r²SCAN", "starting_structure": "a calculated one from the Alexandria database"}, "values": {"filled_shells": {"Zr 4d": {"electrons_per_atom": 2.9, "centre_eV": -3.26, "lower_mark_eV": -5.7, "upper_mark_eV": -0.7}, "Rh 4d": {"electrons_per_atom": 8.3, "centre_eV": -2.6, "lower_mark_eV": -5.0, "upper_mark_eV": -0.8}, "Pt 5d": {"electrons_per_atom": 8.9, "centre_eV": -3.76, "lower_mark_eV": -5.5, "upper_mark_eV": -1.4}}, "states_at_the_fermi_level_per_eV_per_atom": 0.73, "mean_states_per_eV_per_atom_in_ranges_from_the_fermi_level": {"−1.5 to 0 eV": 0.9, "−0.3 to 0 eV": 0.64, "0 to 0.3 eV": 0.74, "0 to 1.5 eV": 0.26}, "shares_at_the_fermi_level_percent": {"Rh 4d": 54, "Pt 5d": 31, "Zr 4d": 7, "the rest": 8}, "states_at_the_fermi_level_per_eV_per_atom_of_its_element": {"Zr 4d": 0.19, "Rh 4d": 1.05, "Pt 5d": 0.61}}, "ground_state": {"method": "r²SCAN", "program": "our DFT code", "energy_above_hull_meV_per_atom": 0, "magnetic_order": "none"}, "notes_on_the_results": {"notes": ["Within 1.5 eV of the Fermi level the density of states, per eV and atom and averaged over about 0.1 eV, is highest (1.35) at the lower end of that range. Within 1.5 eV of the Fermi level it is lowest (0.031) at +1.05 eV."]}, "run_times": {"this_property": ["Our DFT code, r²SCAN single point with density of states (8 atoms, 405 k-points, 2,448-point k-mesh for the density of states): 24 s on 16 vCPUs (AMD EPYC)."]}}